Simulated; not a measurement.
{"formula": "Ba3AsN", "space_group": "P6_3/mmc", "property": "Seebeck coefficient against doping and temperature", "of": {"carriers": "holes"}, "method": {"name": "Boltzmann equation at a constant relaxation time, on HSE06's bands with spin–orbit coupling, as our own script fitted them to its levels and r²SCAN's", "program": "The DFT code and BoltzTraP2 26.3.1", "known_error": "In our only tests with gaps over 1 eV in r²SCAN, on three oxides and TiCoSb, whose gaps reach 2.2 eV, it fell short of all 14 measured coefficients, typically by a third."}, "notes": ["BoltzTraP2 interpolated the bands from 42 k-points that symmetry leaves distinct, and misses further points near the edges by about 3 meV.", "Each mass is that of one parabolic band with as many holes and the same conductivity or Seebeck coefficient.", "The values without an axis are for grains of all orientations side by side.", "While one sign of carrier conducts, the coefficient depends on how the relaxation time changes with energy, and not on its length. The second set of values has scattering in proportion to the density of states, which in doped crystals missed measurements by more, nearly always falling short, and sometimes had the wrong sign.", "Doping only moves the Fermi level in the static crystal's bands, which is crude at 10²¹ per cm³. Phonon drag and polarons are left out, and whether the crystal can be so doped or so heated isn't calculated."], "caution": "Some of these results are doubtful; see the notes after them.", "values": {"net_doping_per_cm3": [1e+18, 1e+19, 1e+20, 1e+21], "seebeck_coefficient_microvolt_per_K": {"300 K": [349, 170, 71, 46], "600 K": [473, 283, 138, 90], "900 K": [572, 378, 212, 125]}, "seebeck_coefficient_with_scattering_by_density_of_states_microvolt_per_K": {"300 K": [281, 106, 12, -32], "600 K": [380, 189, 42, -37], "900 K": [455, 260, 88, -22]}, "seebeck_coefficient_by_axis_microvolt_per_K": {"a": {"300 K": [355, 179, 82, 52], "600 K": [492, 303, 155, 95], "900 K": [594, 400, 230, 130]}, "c": {"300 K": [344, 161, 55, 24], "600 K": [451, 260, 112, 76], "900 K": [539, 345, 179, 110]}}, "conductivity_over_relaxation_time_1e18_per_ohm_m_s": {"300 K": [0.082, 0.76, 5.5, 25], "600 K": [0.063, 0.61, 4.8, 24], "900 K": [0.046, 0.45, 3.8, 22]}, "conductivity_over_relaxation_time_by_axis_1e18_per_ohm_m_s": {"a": {"300 K": [0.06, 0.57, 4.9, 29], "600 K": [0.051, 0.5, 4.4, 27], "900 K": [0.041, 0.41, 3.7, 24]}, "c": {"300 K": [0.12, 1.1, 6.5, 18], "600 K": [0.086, 0.81, 5.5, 19], "900 K": [0.055, 0.53, 4.1, 18]}}, "undoped_seebeck_coefficient_microvolt_per_K": {"900 K": -53}, "undoped_seebeck_coefficient_with_scattering_by_density_of_states_microvolt_per_K": {"900 K": 318}, "undoped_seebeck_coefficient_by_axis_microvolt_per_K": {"a": {"900 K": -209}, "c": {"900 K": 353}}, "undoped_conductivity_over_relaxation_time_1e18_per_ohm_m_s": {"900 K": 0.00076}, "undoped_conductivity_over_relaxation_time_by_axis_1e18_per_ohm_m_s": {"a": {"900 K": 0.00083}, "c": {"900 K": 0.00063}}, "undoped_carriers_of_each_sign_per_cm3": {"900 K": 8000000000000000.0}, "fermi_level_below_the_valence_band_top_eV": {"300 K": [-0.04, 0.04, 0.17, 0.41], "600 K": [-0.15, -0.02, 0.14, 0.38], "900 K": [-0.3, -0.12, 0.08, 0.34]}, "conductivity_mass_in_electron_masses": {"300 K": [0.34, 0.37, 0.51, 1.1], "600 K": [0.45, 0.46, 0.59, 1.2], "900 K": [0.62, 0.63, 0.74, 1.3]}, "seebeck_mass_in_electron_masses": {"300 K": [0.32, 0.34, 0.53, 1.5], "600 K": [0.43, 0.45, 0.59, 1.6], "900 K": [0.61, 0.63, 0.76, 1.6]}, "highest_power_factor_over_relaxation_time_1e10_W_per_m_K2_s": {"300 K": 5.3, "600 K": 20, "900 K": 34}, "doping_at_that_power_factor_per_cm3": {"300 K": 1e+21, "600 K": 1e+21, "900 K": 1e+21}, "seebeck_coefficient_at_that_power_factor_microvolt_per_K": {"300 K": 46, "600 K": 90, "900 K": 125}, "with_a_coefficient_of_at_least_100_microvolt_per_K": {"highest_power_factor_over_relaxation_time_1e10_W_per_m_K2_s": {"300 K": 2.5, "600 K": 11}, "doping_at_that_power_factor_per_cm3": {"300 K": 4e+19, "600 K": 3e+20}, "seebeck_coefficient_at_that_power_factor_microvolt_per_K": {"300 K": 100, "600 K": 100}}, "gap_of_these_bands_eV": 1.4}, "structure": {"cell": {"a": 7.27, "c": 6.51}, "sites": [["Ba", "6h", 0.8351, 0.6702, 0.25], ["As", "2c", "1/3", "2/3", 0.25], ["N", "2a", 0, 0, 0]], "relaxed_in": "r²SCAN+rVV10", "starting_structure": "a calculated one from the Open Quantum Materials Database"}, "ground_state": {"method": "r²SCAN+rVV10", "program": "dft", "energy_above_hull_meV_per_atom": 0, "magnetic_order": "none"}, "notes_on_the_results": {"notes": ["The bands are r²SCAN's, corrected by a fit to HSE06's own levels at 36 k-points. Near the edges the fit misses a point that is left out of it by about 4 meV, on average.", "The bands have a gap of 1.40 eV, against a gap of 1.04 eV in r²SCAN with spin–orbit coupling.", "Within 0.3 eV of their top, the valence bands have maxima at Γ (one valley) and at Γ (one valley, 0.13 eV lower).", "The undoped values hang on the gap, and the coefficient above all on the assumption that electrons and holes have the same relaxation time. At 900 K the two sets disagree even in its sign, so the bands alone don't settle it. At 900 K they hold only for a perfect crystal, since a real one's defects can outnumber so few carriers. At 300 and 600 K the gap is too wide for the sums to give them.", "The highest power factor is sought among the dopings of 10¹⁷ to 10²¹ per cm³ that give the coefficient the carriers' own sign, and leave the Fermi level within 0.5 eV of the gap. At 300, 600 and 900 K it is still rising at one of those limits. At 300 and 600 K its coefficient is under 100 μV/K in size, so the carriers' own conduction of heat would leave a poor thermoelectric.", "The remaining notes are on the crystal's structure and ground state.", "At its size, the gap in r²SCAN+rVV10 is typically 20 to 40% too narrow, by our tests, and can be under half the real one."]}, "run_times": {"this_property": ["r²SCAN single point, 2 runs (10 atoms): 9 s (4×4×4 k-mesh) and 9 s (150 k-points) on 4 vCPUs (AMD EPYC).", "r²SCAN single point with band energies, 2 runs (10 atoms, 4×4×4 k-mesh): 8 s (bands at 3 k-points) and 15 s (bands at 40 k-points) on 4 vCPUs (AMD EPYC).", "r²SCAN+SOC single point with band energies, 4 runs (10 atoms, 4×4×4 k-mesh): from 9 s (bands at 16 k-points) to 10 s (bands at 33 k-points) on 16 vCPUs (AMD EPYC), summing to 38 s.", "Gaussian-process model of a hybrid's correction to the bands, 3 runs: 1 s each on 4 vCPUs (Intel Xeon), summing to 3 s.", "HSE06+SOC single point with band energies, 2 runs (10 atoms, 3×3×3 k-mesh, light settings): 2.1 min (bands at 12 k-points) and 3.1 min (bands at 18 k-points) on 16 vCPUs (AMD EPYC).", "BoltzTraP2, band interpolation and Boltzmann transport (10 atoms, 12 bands, 42 irreducible k-points): 3 s on 4 vCPUs (Intel Xeon).", "BoltzTraP2, band interpolation and search for valleys (10 atoms, 12 bands, 42 irreducible k-points): 2 s on 4 vCPUs (Intel Xeon).", "Together these used 97 vCPU-minutes."]}}